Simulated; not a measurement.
{"formula": "RbCdF3", "space_group": "R-3c", "property": "Bader charges", "method": {"name": "r²SCAN, with Bader's analysis of the density", "program": "our DFT code", "known_error": "In our tests on over 100 crystals, our DFT code's and VASP's mean charges of an element differed by 0.01 e in the median, and by about 0.3 e at most, in perchlorates, where our DFT code's match a calculation with all the electrons."}, "notes": ["A Bader charge is not an oxidation state: in a salt it's usually smaller, and in an alloy it also counts how the atoms share the space.", "Our own script averages the atoms' charges, and gives any maximum of the density on a bond between two like atoms of a non-metal or metalloid to those atoms.", "The remaining notes are on the crystal's structure and ground state.", "The gap of a halide in r²SCAN is typically 25 to 35% too narrow, by our tests."], "structure": {"cell": {"a": 6.252, "c": 15.18}, "sites": [["Rb", "6a", 0, 0, 0.25], ["Cd", "6b", 0, 0, 0], ["F", "18e", 0.4673, 0, 0.25]], "relaxed_in": "r²SCAN", "starting_structure": "a calculated one from the Alexandria database"}, "values": {"mean_charges_e": {"Rb": 0.91, "Cd": 1.49, "F": -0.8}, "mean_basin_volumes_Å3": {"Rb": 25.3, "Cd": 13.8, "F": 15.5}}, "ground_state": {"method": "r²SCAN", "program": "our DFT code", "energy_above_hull_meV_per_atom": 0, "magnetic_order": "none"}, "run_times": {"this_property": ["Our DFT code, r²SCAN single point with Bader charges (10 atoms, 6×6×6 k-mesh): 15 s on 4 vCPUs (Intel Xeon)."]}}